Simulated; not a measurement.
{"material": "amorphous Ge₂₈Se₇₂", "family": "infrared chalcogenide glasses", "design": {"base": "Se", "second": "Ge", "second_percent": 28, "third": null, "third_percent": 0, "fourth": null, "fourth_percent": 0}, "nominal_atomic_percent": {"Ge": 28.0, "Se": 72.0}, "method": "One cell of this glass, which learned potentials quenched from the melt and DFT then relaxed. One cell's values scatter about the glass's. The melts were cooled under a load, which was chosen to bring six trial glasses near their measured densities. So fast a quench leaves more disorder than a real glass has, and the composition may really crystallise or unmix. VASP then calculated the cells in r²SCAN+rVV10 at one k-point, without spin. A cell counts as relaxed if no force is over 0.15 eV/Å. A learned potential proposes how the ions follow a strain or a field, and directions in which it slides are pinned. That can leave one cell's modulus a fifth too high. The moduli are Voigt's averages, an upper bound. Neighbours are counted within 0.4 Å of the sum of their covalent radii but not across four-membered rings, and their means are over the atoms. The mean bond length averages each kind of bond's median. The formation energy is from the elements' crystals and molecules, whose runs had their own cutoff and k-meshes, with no correction. The electrons' responses are plain r²SCAN's. The spectrum is of independent electrons on a finer mesh, with the empty bands raised by HSE06's shift. Tauc's line is fitted where α is 100,000 to 400,000 per cm. The index is at 1550 nm, from that spectrum alone. The index leaves out the defects' absorption, below the Tauc gap or under 0.25 eV in r²SCAN. A nearly gapless cell's index can be a fifth from the others'.", "check_against_measurements": {"summary": "Against measurements on chalcogenide films and glasses, this method's mean error, and its root-mean-square error in a change, were: density 3% low and 4% (32 cases, and 1 with no value); Young's modulus 14% low and 20% (32 cases); index 7% high and 11% (18 cases); dielectric constant κ 4% high and 24% (8 cases, and 2 with no value); Tauc gap 22% low and 29% (27 cases). Over amorphous materials of all sorts, they were 1% high and 2% for 50 bond lengths, and 1% high and 13% for 53 coordination numbers. Between like materials the Tauc gap did no better than predicting no change. There were too few cases to judge dielectric constant κ. No formation energy or thermal conductivity was compared.", "properties": {"density": {"bar": "met", "least_change_taken_as_resolved": "10%"}, "Young's modulus": {"bar": "missed, with an error in a change of 20%, against a bar of 13% and 44% for predicting no change", "least_change_taken_as_resolved": "22%"}, "refractive index": {"bar": "missed, with an error in a change of 11%, against a bar of 3.5% and 22% for predicting no change", "least_change_taken_as_resolved": "13%"}, "mean bond length": {"bar": "missed, with an error in a change of 2.7% among films, against a bar of 2% and 22% for predicting no change", "least_change_taken_as_resolved": "4%"}, "mean coordination number": {"bar": "missed, with an error in a change of 13% (15% among films), against a bar of 10% and 69% for predicting no change", "least_change_taken_as_resolved": "17%"}}, "failed": {"Tauc gap, between like materials": "an error in a change of 29%, against a bar of 9% and 24% for predicting no change"}}, "atoms_in_the_cell": {"Ge": 28, "Se": 72}, "density_g_per_cm3": 4.25, "youngs_modulus_gpa": 15.915, "mean_coordination": 2.56, "mean_bond_length_angstrom": 2.376, "formation_energy_ev_per_atom": -0.168, "static_dielectric_constant": 8.28, "refractive_index": 2.484, "tauc_gap_ev": 1.701, "bulk_modulus_gpa": 12.682, "shear_modulus_gpa": 6.164, "electronic_dielectric_constant": 6.133, "hse06_gap_between_levels_at_gamma_ev": 1.339, "failures": [], "structure_from_the_learned_potential": {"cubic_cell_side_angstrom": 14.463, "positions_angstrom": {"Ge": [[10.084, 9.855, 8.495], [7.438, 11.424, 2.111], [4.275, 6.523, 1.883], [4.521, 5.788, 10.955], [6.906, 8.224, 3.3], [8.381, 1.224, 5.553], [12.73, 7.273, 3.413], [10.953, 2.569, 7.518], [5.687, 13.894, 4.102], [1.581, 13.516, 8.027], [4.463, 13.349, 13.054], [1.192, 12.125, 0.62], [4.142, 4.601, 7.67], [10.364, 3.648, 13.601], [13.541, 8.712, 12.108], [11.955, 5.927, 6.408], [1.155, 13.678, 11.709], [3.02, 1.733, 6.348], [10.362, 1.383, 10.989], [7.545, 0.286, 11.538], [1.609, 12.847, 4.592], [13.296, 5.767, 14.449], [10.06, 8.757, 11.992], [9.9, 8.655, 5.205], [2.912, 8.43, 9.241], [1.649, 4.043, 1.753], [1.842, 1.286, 14.456], [8.291, 11.446, 10.192]], "Se": [[6.741, 13.227, 9.918], [9.442, 7.131, 13.642], [10.585, 11.787, 9.749], [14.294, 8.359, 4.823], [8.135, 10.132, 12.159], [4.38, 5.045, 13.19], [14.383, 13.297, 9.735], [7.497, 12.708, 0.135], [7.636, 9.213, 1.268], [6.796, 13.992, 6.174], [5.154, 6.621, 6.908], [14.141, 1.272, 0.964], [3.742, 7.16, 14.129], [13.842, 7.603, 1.362], [0.13, 2.582, 2.867], [8.891, 2.189, 0.325], [3.322, 8.051, 6.923], [3.024, 0.853, 8.547], [4.952, 3.025, 6.091], [0.121, 13.793, 6.17], [12.158, 4.454, 8.267], [12.391, 5.061, 4.238], [11.96, 2.645, 12.162], [10.72, 8.469, 3.012], [7.72, 10.063, 8.35], [3.44, 2.618, 1.083], [8.872, 5.17, 12.481], [13.532, 8.867, 9.712], [11.312, 0.708, 8.939], [6.093, 7.497, 10.495], [5.32, 11.723, 3.257], [1.814, 9.848, 0.265], [1.741, 1.486, 12.093], [7.685, 9.54, 5.106], [2.511, 10.874, 5.531], [10.488, 1.138, 1.747], [1.748, 4.527, 7.834], [3.152, 12.461, 11.321], [11.888, 1.87, 5.464], [7.459, 2.504, 3.794], [8.233, 2.418, 10.732], [6.701, 0.752, 2.421], [14.12, 12.955, 13.448], [10.549, 7.87, 9.818], [3.087, 13.699, 0.634], [9.675, 6.661, 6.462], [6.341, 5.332, 1.589], [4.536, 8.411, 3.287], [1.29, 9.638, 12.471], [1.181, 3.157, 5.953], [5.652, 0.925, 12.875], [9.325, 12.207, 3.311], [13.027, 6.382, 12.177], [7.451, 5.941, 3.58], [0.147, 12.373, 2.763], [5.113, 3.859, 9.736], [1.126, 9.992, 9.234], [10.44, 13.279, 1.482], [3.344, 11.959, 7.433], [5.685, 11.478, 13.679], [2.298, 6.402, 10.32], [3.274, 0.245, 4.33], [11.211, 10.166, 6.45], [2.52, 5.622, 3.228], [0.866, 4.626, 14.075], [11.492, 4.601, 0.975], [4.649, 9.34, 10.62], [8.645, 2.984, 7.124], [10.435, 0.033, 5.322], [13.755, 7.404, 6.913], [11.798, 9.99, 13.058], [9.668, 13.959, 12.287]]}}, "structure_relaxed_by_dft": {"cubic_cell_side_angstrom": 14.448, "positions_angstrom": {"Ge": [[10.019, 9.831, 8.386], [7.417, 11.422, 2.269], [4.139, 6.426, 1.92], [4.497, 5.908, 11.055], [6.844, 8.127, 3.272], [8.494, 1.266, 5.653], [12.812, 7.382, 3.299], [11.085, 2.679, 7.537], [5.775, 13.932, 4.311], [1.617, 13.592, 7.875], [4.339, 13.228, 13.219], [0.9, 11.853, 0.606], [4.326, 4.759, 7.775], [10.274, 3.681, 13.607], [13.548, 8.664, 11.985], [12.136, 5.989, 6.296], [1.086, 13.604, 11.693], [3.361, 1.782, 6.424], [10.315, 1.394, 10.997], [7.455, 0.218, 11.633], [1.261, 13.249, 4.123], [13.197, 5.791, 14.423], [10.049, 8.738, 11.867], [9.924, 8.571, 5.083], [2.969, 8.528, 9.058], [1.503, 3.92, 1.844], [1.762, 1.091, 0.154], [8.27, 11.45, 10.131]], "Se": [[6.622, 13.146, 10.025], [9.239, 7.144, 13.482], [10.537, 11.822, 9.572], [14.16, 8.735, 4.711], [8.212, 10.224, 12.147], [4.107, 4.936, 13.182], [14.42, 13.366, 9.645], [7.412, 12.643, 0.234], [7.551, 9.237, 1.306], [6.996, 13.991, 6.34], [5.398, 6.833, 7.244], [14.056, 1.056, 1.167], [3.428, 6.985, 14.173], [13.927, 7.643, 1.24], [0.142, 2.368, 3.051], [8.824, 2.189, 0.334], [3.537, 8.152, 6.781], [3.202, 0.802, 8.575], [5.213, 3.222, 6.232], [0.064, 14.045, 6.212], [12.389, 4.553, 8.181], [12.644, 5.149, 4.121], [11.897, 2.649, 12.217], [10.71, 8.408, 2.869], [7.648, 10.036, 8.327], [3.322, 2.542, 1.143], [8.769, 5.127, 12.379], [13.583, 8.745, 9.587], [11.501, 0.863, 9.015], [6.036, 7.697, 11.067], [5.354, 11.734, 3.475], [1.935, 9.799, 0.025], [1.668, 1.396, 12.256], [7.678, 9.375, 5.107], [2.189, 11.178, 5.164], [10.445, 1.142, 1.744], [1.939, 4.6, 7.853], [3.102, 12.41, 11.396], [11.933, 1.981, 5.444], [7.579, 2.47, 3.837], [8.13, 2.336, 10.751], [6.876, 0.637, 2.543], [13.983, 12.827, 13.368], [10.47, 7.825, 9.697], [2.91, 13.483, 0.79], [9.814, 6.571, 6.341], [6.207, 5.267, 1.486], [4.47, 8.318, 3.314], [1.298, 9.572, 12.255], [1.475, 3.155, 6.012], [5.569, 0.833, 13.011], [9.428, 12.179, 3.302], [12.989, 6.334, 12.12], [7.367, 5.834, 3.454], [14.258, 11.475, 2.583], [5.272, 4.038, 9.847], [1.095, 10.013, 8.985], [10.473, 13.274, 1.462], [3.167, 11.874, 7.185], [5.616, 11.37, 13.803], [2.353, 6.531, 10.209], [3.558, 0.413, 4.477], [11.17, 10.131, 6.349], [2.419, 5.509, 3.305], [0.642, 4.402, 14.141], [11.313, 4.748, 0.989], [4.652, 9.512, 10.464], [8.755, 3.043, 7.231], [10.548, 0.099, 5.372], [13.939, 7.48, 6.712], [11.807, 9.959, 12.917], [9.644, 13.909, 12.255]]}}, "run_times": ["melt and quench on a learned NEP in LAMMPS, and an anneal on PET-MAD-S 1.6, 6 runs (100 atoms): 864 to 1,158 s each on 4 vCPUs (AMD EPYC).", "r²SCAN+rVV10 relaxation in VASP, 6 runs (100 atoms): 615 to 1,550 s each on 16 vCPUs (AMD EPYC).", "r²SCAN response to a field in VASP, 4 runs (100 atoms): 1,996 to 2,780 s each on 16 vCPUs (AMD EPYC).", "r²SCAN+rVV10 force constants in VASP, 4 runs (100 atoms): 404 to 730 s each on 16 vCPUs (AMD EPYC, Intel Xeon).", "r²SCAN+rVV10 elastic constants in VASP, 6 runs (100 atoms): 612 to 1,128 s each on 16 vCPUs (AMD EPYC, Intel Xeon).", "HSE06 levels in VASP, 4 runs (100 atoms): 145 to 221 s each on 16 vCPUs (AMD EPYC, Intel Xeon).", "r²SCAN optical spectrum in VASP, 4 runs (100 atoms): 392 to 854 s each on 16 vCPUs (AMD EPYC, Intel Xeon)."]}